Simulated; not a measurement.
{"series": "Ions by the loss of Cl from MCl3(OSiMe3), in the gas", "what_changes": "the central atom, M", "about": "These values are gathered from the members' own records, and the series may have further members that aren't given here. A pair of members is compared in the methods that have both. The methods disagree on it if two put it in opposite orders, each by more than any stated margin, and it's otherwise too close to tell if one is within that margin. Signs are counted likewise. A percentage is null where the mean size is within the margin. Agreement between methods doesn't show that they're right.", "quantities": [{"quantity": "the threshold at 0 K of dissociative attachment, with the electron on what is lost, in eV", "methods_and_checks": ["A threshold is the least energy that an electron has to bring for the parts at rest, with no barrier or resonance calculated, and a negative one means that the step gives out energy. Single points in PySCF, in a triple-zeta basis with diffuse functions (quadruple zeta for CCSD(T)), on ωB97X-D3(BJ) structures, with a shared spin–orbit shift and, unless the value is vertical, zero-point energy. A member may never have been made. Each ion has the lowest form that any start reached. Other isomers weren't searched for, and may lie lower. Thresholds of attachment aren't checked against measurements."], "members": [{"member": "e⁻ + TiCl3(OSiMe3) → TiCl2(OSiMe3) + Cl⁻", "ωB97M-V": 0.22, "PBE0-D3(BJ)": 0.45, "r²SCAN-D4": 0.72, "B2GP-PLYP-D3(BJ)": 0.65}, {"member": "e⁻ + ZrCl3(OSiMe3) → ZrCl2(OSiMe3) + Cl⁻", "ωB97M-V": 1.42, "PBE0-D3(BJ)": 1.48, "r²SCAN-D4": 1.49, "B2GP-PLYP-D3(BJ)": 1.57}, {"member": "e⁻ + HfCl3(OSiMe3) → HfCl2(OSiMe3) + Cl⁻", "ωB97M-V": 1.74, "PBE0-D3(BJ)": 1.75, "r²SCAN-D4": 1.74, "B2GP-PLYP-D3(BJ)": 1.84}, {"member": "e⁻ + VCl3(OSiMe3) → VCl2(OSiMe3) + Cl⁻", "ωB97M-V": -0.59, "PBE0-D3(BJ)": -0.37, "r²SCAN-D4": -0.01, "B2GP-PLYP-D3(BJ)": -0.1}, {"member": "e⁻ + SiCl3(OSiMe3) → SiCl2(OSiMe3) + Cl⁻", "ωB97M-V": 1.32, "PBE0-D3(BJ)": 1.19, "r²SCAN-D4": 1.13, "B2GP-PLYP-D3(BJ)": 1.25, "CCSD(T)": 1.32}, {"member": "e⁻ + GeCl3(OSiMe3) → GeCl2(OSiMe3) + Cl⁻", "ωB97M-V": 0.32, "PBE0-D3(BJ)": 0.32, "r²SCAN-D4": 0.24, "B2GP-PLYP-D3(BJ)": 0.38}, {"member": "e⁻ + SnCl3(OSiMe3) → SnCl2(OSiMe3) + Cl⁻", "ωB97M-V": 0.05, "PBE0-D3(BJ)": 0.04, "r²SCAN-D4": -0.04, "B2GP-PLYP-D3(BJ)": 0.07}], "agreement": {"margin": 0.05, "all methods": {"on_each_member's_sign": {"agree": 5, "disagree": 0, "too_close_to_tell": 2}, "on_each_pair's_order": {"agree": 19, "disagree": 1, "too_close_to_tell": 1}}, "PBE0-D3(BJ) against ωB97M-V": {"on_each_member's_sign": {"agree": 6, "disagree": 0, "too_close_to_tell": 1}, "on_each_pair's_order": {"agree": 20, "disagree": 1}, "mean_difference": 0.0543, "mean_absolute_difference_as_percent_of_the_mean_size": 11.7, "mean_absolute_difference_in_changes_between_members_as_percent_of_their_mean_size": 14.8}, "r²SCAN-D4 against ωB97M-V": {"on_each_member's_sign": {"agree": 5, "disagree": 0, "too_close_to_tell": 2}, "on_each_pair's_order": {"agree": 19, "disagree": 1, "too_close_to_tell": 1}, "mean_difference": 0.113, "mean_absolute_difference_as_percent_of_the_mean_size": 26.7, "mean_absolute_difference_in_changes_between_members_as_percent_of_their_mean_size": 33.6}, "B2GP-PLYP-D3(BJ) against ωB97M-V": {"on_each_member's_sign": {"agree": 6, "disagree": 0, "too_close_to_tell": 1}, "on_each_pair's_order": {"agree": 20, "disagree": 1}, "mean_difference": 0.169, "mean_absolute_difference_as_percent_of_the_mean_size": 23.3, "mean_absolute_difference_in_changes_between_members_as_percent_of_their_mean_size": 23.9}}}, {"quantity": "the threshold at 0 K of dissociative ionisation, in eV", "methods_and_checks": ["A threshold is the least energy that an electron has to bring for the parts at rest, with no barrier or resonance calculated, and a negative one means that the step gives out energy. Single points in PySCF, in a triple-zeta basis with diffuse functions (quadruple zeta for CCSD(T)), on ωB97X-D3(BJ) structures, with a shared spin–orbit shift and, unless the value is vertical, zero-point energy. A member may never have been made. Each ion has the lowest form that any start reached. Other isomers weren't searched for, and may lie lower. The check that follows covers only the members that are marked as within it. On 16 measured thresholds of dissociative ionisation (of halomethanes, three hydrides and three carbonyls), ωB97M-V is off by a mean of 0.25 eV (2.1%), which passes the limit of 3% that was set beforehand, as do its trends."], "members": [{"member": "e⁻ + TiCl3(OSiMe3) → TiCl2(OSiMe3)⁺ (rearranged) + Cl + 2 e⁻", "note": "TiCl2(OSiMe3)⁺ has 1 new Ti–C contact at a bonding distance (2.21 Å) and 1 new Ti–Si contact at a bonding distance (2.61 Å). So this value isn't comparable with an intact ion's.", "ωB97M-V": 11.55, "PBE0-D3(BJ)": 11.46, "r²SCAN-D4": 11.54, "B2GP-PLYP-D3(BJ)": 11.53}, {"member": "e⁻ + ZrCl3(OSiMe3) → ZrCl2(OSiMe3)⁺ (rearranged) + Cl + 2 e⁻", "note": "ZrCl2(OSiMe3)⁺ has 1 new Zr–Si contact at a bonding distance (2.76 Å) and 1 new Zr–C contact at a bonding distance (2.35 Å). So this value isn't comparable with an intact ion's.", "ωB97M-V": 11.69, "PBE0-D3(BJ)": 11.59, "r²SCAN-D4": 11.66, "B2GP-PLYP-D3(BJ)": 11.68}, {"member": "e⁻ + HfCl3(OSiMe3) → HfCl2(OSiMe3)⁺ (rearranged) + Cl + 2 e⁻", "note": "HfCl2(OSiMe3)⁺ has 1 new Hf–Si contact at a bonding distance (2.76 Å) and 1 new Hf–C contact at a bonding distance (2.32 Å). So this value isn't comparable with an intact ion's.", "ωB97M-V": 11.79, "PBE0-D3(BJ)": 11.7, "r²SCAN-D4": 11.78, "B2GP-PLYP-D3(BJ)": 11.78}, {"member": "e⁻ + VCl3(OSiMe3) → VCl2(OSiMe3)⁺ + Cl + 2 e⁻", "ωB97M-V": 11.38, "PBE0-D3(BJ)": 11.32, "r²SCAN-D4": 11.32, "B2GP-PLYP-D3(BJ)": 11.26}, {"member": "e⁻ + SiCl3(OSiMe3) → SiCl2(OSiMe3)⁺ + Cl + 2 e⁻", "ωB97M-V": 11.76, "PBE0-D3(BJ)": 11.74, "r²SCAN-D4": 11.76, "B2GP-PLYP-D3(BJ)": 11.68, "CCSD(T)": 11.79}, {"member": "e⁻ + GeCl3(OSiMe3) → GeCl2(OSiMe3)⁺ + Cl + 2 e⁻", "ωB97M-V": 11.65, "PBE0-D3(BJ)": 11.59, "r²SCAN-D4": 11.63, "B2GP-PLYP-D3(BJ)": 11.59}, {"member": "e⁻ + SnCl3(OSiMe3) → SnCl2(OSiMe3)⁺ (rearranged) + Cl + 2 e⁻", "note": "SnCl2(OSiMe3)⁺ has 1 stretched or broken Si–C bond (4.90 Å) and 1 new Sn–C contact at a bonding distance (2.09 Å). So this value isn't comparable with an intact ion's.", "ωB97M-V": 10.33, "PBE0-D3(BJ)": 10.33, "r²SCAN-D4": 10.4, "B2GP-PLYP-D3(BJ)": 10.27}], "agreement": {"margin": 0.05, "all methods": {"on_each_member's_sign": {"agree": 7, "disagree": 0}, "on_each_pair's_order": {"agree": 18, "disagree": 0, "too_close_to_tell": 3}}, "PBE0-D3(BJ) against ωB97M-V": {"on_each_member's_sign": {"agree": 7, "disagree": 0}, "on_each_pair's_order": {"agree": 19, "disagree": 0, "too_close_to_tell": 2}, "mean_difference": -0.06, "mean_absolute_difference_as_percent_of_the_mean_size": 0.5, "mean_absolute_difference_in_changes_between_members_as_percent_of_their_mean_size": 8.9}, "r²SCAN-D4 against ωB97M-V": {"on_each_member's_sign": {"agree": 7, "disagree": 0}, "on_each_pair's_order": {"agree": 19, "disagree": 0, "too_close_to_tell": 2}, "mean_difference": -0.00857, "mean_absolute_difference_as_percent_of_the_mean_size": 0.2, "mean_absolute_difference_in_changes_between_members_as_percent_of_their_mean_size": 8.7}, "B2GP-PLYP-D3(BJ) against ωB97M-V": {"on_each_member's_sign": {"agree": 7, "disagree": 0}, "on_each_pair's_order": {"agree": 18, "disagree": 0, "too_close_to_tell": 3}, "mean_difference": -0.0514, "mean_absolute_difference_as_percent_of_the_mean_size": 0.4, "mean_absolute_difference_in_changes_between_members_as_percent_of_their_mean_size": 9.7}}}, {"quantity": "the threshold at 0 K of dissociative attachment, with the electron on what remains, in eV", "methods_and_checks": ["A threshold is the least energy that an electron has to bring for the parts at rest, with no barrier or resonance calculated, and a negative one means that the step gives out energy. Single points in PySCF, in a triple-zeta basis with diffuse functions (quadruple zeta for CCSD(T)), on ωB97X-D3(BJ) structures, with a shared spin–orbit shift and, unless the value is vertical, zero-point energy. A member may never have been made. Each ion has the lowest form that any start reached. Other isomers weren't searched for, and may lie lower. Thresholds of attachment aren't checked against measurements."], "members": [{"member": "e⁻ + TiCl3(OSiMe3) → TiCl2(OSiMe3)⁻ + Cl", "ωB97M-V": 2.26, "PBE0-D3(BJ)": 2.53, "r²SCAN-D4": 3.01, "B2GP-PLYP-D3(BJ)": 2.76}, {"member": "e⁻ + ZrCl3(OSiMe3) → ZrCl2(OSiMe3)⁻ + Cl", "ωB97M-V": 3.93, "PBE0-D3(BJ)": 4.12, "r²SCAN-D4": 4.22, "B2GP-PLYP-D3(BJ)": 4.05}, {"member": "e⁻ + HfCl3(OSiMe3) → HfCl2(OSiMe3)⁻ + Cl", "ωB97M-V": 4.26, "PBE0-D3(BJ)": 4.35, "r²SCAN-D4": 4.46, "B2GP-PLYP-D3(BJ)": 4.29}, {"member": "e⁻ + VCl3(OSiMe3) → VCl2(OSiMe3)⁻ + Cl", "note": "ωB97M-V lies 0.33 eV outside the other functionals' range for this value, so the main value is unsure. In smaller compounds of transition metals where it did so, CCSD(T) usually lay towards the others.", "ωB97M-V": 0.69, "PBE0-D3(BJ)": 1.02, "r²SCAN-D4": 1.62, "B2GP-PLYP-D3(BJ)": 1.25}, {"member": "e⁻ + SiCl3(OSiMe3) → SiCl2(OSiMe3)⁻ + Cl", "ωB97M-V": 2.24, "PBE0-D3(BJ)": 2.32, "r²SCAN-D4": 2.39, "B2GP-PLYP-D3(BJ)": 2.29, "CCSD(T)": 2.28}, {"member": "e⁻ + GeCl3(OSiMe3) → GeCl2(OSiMe3)⁻ + Cl", "ωB97M-V": 0.24, "PBE0-D3(BJ)": 0.36, "r²SCAN-D4": 0.35, "B2GP-PLYP-D3(BJ)": 0.32}, {"member": "e⁻ + SnCl3(OSiMe3) → SnCl2(OSiMe3)⁻ + Cl", "ωB97M-V": -0.32, "PBE0-D3(BJ)": -0.26, "r²SCAN-D4": -0.27, "B2GP-PLYP-D3(BJ)": -0.4}], "agreement": {"margin": 0.05, "all methods": {"on_each_member's_sign": {"agree": 7, "disagree": 0}, "on_each_pair's_order": {"agree": 20, "disagree": 0, "too_close_to_tell": 1}}, "PBE0-D3(BJ) against ωB97M-V": {"on_each_member's_sign": {"agree": 7, "disagree": 0}, "on_each_pair's_order": {"agree": 20, "disagree": 0, "too_close_to_tell": 1}, "mean_difference": 0.163, "mean_absolute_difference_as_percent_of_the_mean_size": 8.2, "mean_absolute_difference_in_changes_between_members_as_percent_of_their_mean_size": 5.7}, "r²SCAN-D4 against ωB97M-V": {"on_each_member's_sign": {"agree": 7, "disagree": 0}, "on_each_pair's_order": {"agree": 20, "disagree": 0, "too_close_to_tell": 1}, "mean_difference": 0.354, "mean_absolute_difference_as_percent_of_the_mean_size": 17.8, "mean_absolute_difference_in_changes_between_members_as_percent_of_their_mean_size": 17.9}, "B2GP-PLYP-D3(BJ) against ωB97M-V": {"on_each_member's_sign": {"agree": 7, "disagree": 0}, "on_each_pair's_order": {"agree": 20, "disagree": 0, "too_close_to_tell": 1}, "mean_difference": 0.18, "mean_absolute_difference_as_percent_of_the_mean_size": 10.2, "mean_absolute_difference_in_changes_between_members_as_percent_of_their_mean_size": 12.9}}}]}